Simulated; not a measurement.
{"formula": "CaLaTiO4", "space_group": "Aem2", "property": "a calculation that gave no result", "of": {"calculation": "magnetocrystalline anisotropy", "settings": {"functional": "r2SCAN", "self-consistent": false}}, "method": {"name": "magnetocrystalline anisotropy, for the crystal as relaxed in r²SCAN+U (U = 1.4 eV on Ti)", "program": "dft"}, "notes": ["The remaining notes are on the crystal's structure and ground state.", "r²SCAN+U can choose the wrong magnetic order, or give one to a crystal that really has none.", "A U can give moments to a compound with one d electron that really has none, as it does the metal SrVO₃, and VO₂, whose ions really pair.", "With a U, an order of the d orbitals can distort a crystal far more than it really does."], "caution": "The crystal's structure or ground state is in some doubt; see the notes after the results.", "structure": {"cell": {"a": 5.577, "b": 5.606, "c": 12.089}, "sites": [["Ca", "4c", 0.2267, 0.25, 0], ["La", "4c", 0.2657, 0.25, 0.2859], ["Ti", "4c", 0.2523, 0.25, 0.6361], ["O", "4a", 0, 0, 0.1609], ["O", "4b", 0.5, 0, 0.1214], ["O", "4c", 0.1869, 0.25, 0.4692], ["O", "4c", 0.3046, 0.25, 0.8144]], "relaxed_in": "r²SCAN+U (U = 1.4 eV on Ti)", "starting_structure": "a calculated one from the Alexandria database"}, "ground_state": {"method": "r²SCAN+U", "program": "dft", "energy_above_hull_meV_per_atom": 77, "magnetic_order": "antiferromagnetic"}, "notes_on_the_results": {"notes": ["The anisotropy is not settled, since r²SCAN loses the gap that the crystal has in its ground state; and since the spins' response to spin–orbit coupling could not be solved in second variation. The finest k-mesh has 135 points, with a smearing of 0.1 eV.", "The remaining notes are on the crystal's structure and ground state.", "The crystal's relaxation began in space group I4mm with 7 atoms in the primitive cell, and didn't keep that symmetry.", "The pattern of the opposed spins is in doubt, since the order that was lowest in rougher runs seems to lack a change of structure by which the ground state gained.", "Against the structure on which the magnetic orders were first compared, the lowest one's relaxation strains the crystal by up to 2.9% and shifts atoms by up to 0.34 Å."]}, "run_times": {"this_calculation": ["r²SCAN single point with force-theorem magnetic anisotropy, stopped by an error (28 atoms, 45 k-points, spin-polarised): 1.9 min on 16 vCPUs (AMD EPYC).", "r²SCAN single point, 2 runs (28 atoms, spin-polarised): 52 s (135 k-points) and 53 s (45 k-points) on 16 vCPUs (AMD EPYC).", "pymatgen, Ewald sums of magnetic dipoles: 1 s on 4 vCPUs (AMD EPYC).", "Together these used 59 vCPU-minutes."]}}